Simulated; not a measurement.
{"formula": "Mn6CoRu5", "space_group": "Immm", "property": "magnetic ground state among collinear orders", "method": {"name": "r²SCAN", "program": "dft", "known_error": "On metals of V to Ni other than oxides and halides in our tests, it told rightly whether a magnet has a net moment or is an antiferromagnet in 82 of 96, made strong magnets' net moments 14% too large on average, and gave moments to 13 of 22 that have no magnetic order. Its competing phases and elements may have used any of our builds. Put on one zero, their energies agreed within 0.13 meV per atom in nine of ten, but about one magnetic run in fifty ended in another state."}, "notes": ["The moments are spins alone, and a site's is that within a sphere whose radius is about 0.4 of its atom's shortest bond.", "A label such as Mn1 counts that element's sites, in the structure's order.", "The polarisation is averaged over about 0.1 eV.", "Moments that are too large can reverse the polarisation's sign, as they do in iron.", "r²SCAN puts the magnetic metals Cr, Fe and Co too low in energy beside many of their compounds, so one that has been made can seem unstable, most of all where that element is among its competing phases.", "In our tests r²SCAN made most magnetic metals' net moments too large, a few by over half. A weak moment can be several times too large, and even a large one may not be real.", "r²SCAN's large moments on Mn made several metals' volumes over 5% too large in our tests."], "caution": "Some of these results are doubtful; see the notes after them.", "values": {"magnetic_order": "ferromagnetic", "kind_of_order_is_decided_in_this_method": true, "net_moment_μB_per_formula_unit": 19.77, "magnetisation_T": 1.46, "site_moments_μB": {"Mn1": 3.37, "Mn2": 3.32, "Co": 1.46, "Ru1": -0.31, "Ru2": -0.26, "Ru3": -0.37}, "spin_polarisation_at_fermi_level_percent": 68, "list_of_orders": [{"order": "parallel spins", "energy_meV_per_magnetic_atom": 0}, {"order": "spins opposed in none of the Co–Mn2 pairs at 2.51 Å, none of the Co–Mn1 pairs at 2.54 Å, 2/3 of the Mn2–Mn2 pairs at 3.05 Å and none of the Mn1–Mn1 pairs at 3.10 Å", "energy_meV_per_magnetic_atom": 41}, {"order": "spins opposed in none of the Co–Mn2 pairs at 2.51 Å, all of the Co–Mn1 pairs at 2.54 Å, 2/3 of the Mn2–Mn2 pairs at 3.05 Å and none of the Mn1–Mn1 pairs at 3.10 Å", "energy_meV_per_magnetic_atom": 61}, {"order": "spins opposed in all of the Co–Mn2 pairs at 2.51 Å, none of the Co–Mn1 pairs at 2.54 Å, 2/3 of the Mn2–Mn2 pairs at 3.05 Å and none of the Mn1–Mn1 pairs at 3.10 Å", "energy_meV_per_magnetic_atom": 74}]}, "structure": {"cell": {"a": 4.204, "b": 5.961, "c": 12.602}, "sites": [["Mn", "4g", 0, 0.2398, 0], ["Mn", "8l", 0, 0.2554, 0.3375], ["Co", "2b", 0, 0.5, 0.5], ["Ru", "2c", 0.5, 0.5, 0], ["Ru", "4i", 0, 0, 0.1711], ["Ru", "4j", 0.5, 0, 0.3329]], "relaxed_in": "r²SCAN", "starting_structure": "a calculated one from the Alexandria database"}, "ground_state": {"method": "r²SCAN", "program": "dft", "energy_above_hull_meV_per_atom": 33}, "notes_on_the_results": {"notes": ["By their coarse meshes of k-points, the list's energies can be several meV off.", "The opposed moments on Ru are too small to count in the order's name, and over 0.5 μB they would make it ferrimagnetic.", "This is the lowest state found from 19 collinear starts. The list's distances and energies, per Mn or Co atom, are from rougher runs with fewer k-points, on the structure relaxed from parallel spins. With the two compared states relaxed and with the full k-points, the best other state lies 39 meV per Mn or Co atom higher. The list leaves out further states, from +72 up."]}}